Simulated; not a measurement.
{"formula": "Th2O(PO4)2", "space_group": "Cmce", "property": "point defect", "of": {"defect": "O vacancy", "site": ["O", "4a", 0, 0, 0]}, "method": {"name": "HSE06 supercell at one k-point, with the atoms held where r²SCAN left them after a search in PBEsol, and corrected for its size", "program": "VASP 6.6.1, with our DFT code for the band gap and the permittivities, and pydefect 0.10.1 for the correction", "known_error": "Seven anion vacancies' levels were 0.5 eV from measured ones on average."}, "notes": ["The remaining notes are on the crystal's structure and ground state.", "The gap in r²SCAN is typically 20 to 30% too narrow, by our tests."], "caution": "Some of these results are doubtful; see the notes after them.", "values": {"host_band_gap_eV": 6.95, "stable_charges": [2, 1, 0, -1], "transition_levels": [{"charges": "+2/+1", "above_valence_band_eV": 3.72, "below_conduction_band_eV": 3.23}, {"charges": "+1/0", "above_valence_band_eV": 5.42, "below_conduction_band_eV": 1.53}, {"charges": "0/-1", "above_valence_band_eV": 6.55, "below_conduction_band_eV": 0.4}]}, "structure": {"cell": {"a": 7.219, "b": 9.266, "c": 12.915}, "sites": [["Th", "8f", 0, 0.2072, 0.0725], ["P", "8f", 0, 0.1104, 0.3595], ["O", "4a", 0, 0, 0], ["O", "8f", 0, 0.0519, 0.6236], ["O", "8f", 0, 0.1462, 0.2448], ["O", "16g", 0.167, 0.1822, 0.416]], "relaxed_in": "r²SCAN", "starting_structure": "a calculated one from the Materials Project"}, "ground_state": {"method": "r²SCAN", "program": "our DFT code", "energy_above_hull_meV_per_atom": 9, "magnetic_order": "none"}, "notes_on_the_results": {"notes": ["Charges from +2 to −2 were calculated, in a supercell of 104 atoms whose images lie 11.7 Å apart. There, at one mean-value k-point, away from Γ, VASP relaxed twelve defect structures with PBEsol, and then, with r²SCAN, the best at each charge that the defect held. A relaxation stops, often at its first step in the second functional, once it is predicted to gain under 4 meV more in the first or 8 meV in the second, and that gain is counted. One that runs out of steps may have up to 50 meV left. The size correction (after Kumagai and Oba) uses a static permittivity of 8.7 to 9.6 by axis. Of three sites it is on the one that is lowest at a charge of +2, by 0.98 and 1.89 eV in PBEsol. Its other charges were started only there, and on another site its levels may differ. Of the four sites that O has, only three were calculated.", "VASP then ran HSE06 on five of the defect's structures and on the perfect cell, with the atoms held. Those are the states that were stable in r²SCAN or might become so, and the hybrid hasn't tested any other charge. The valence-band top is the perfect cell's highest level, moved by r²SCAN's step from its k-point to the true top, and the gap of 7.0 eV is HSE06's by our DFT code. These values leave out spin–orbit coupling, which narrows the ground state's gap by 0.10 eV.", "As the Fermi level rises through the gap, the defect's charge goes from +2 to +1, then 0, then −1. (+2/+1) lies 3.72 eV above the valence-band top and 3.23 eV below the conduction-band bottom. (+1/0) lies 5.42 eV above the valence-band top and 1.53 eV below the conduction-band bottom. (0/−1) lies 6.55 eV above the valence-band top and 0.40 eV below the conduction-band bottom.", "Counting from the valence-band top, the study from r²SCAN's energies, in the same gap, has (+2/+1) at 3.54 eV; (+1/0) at 5.39 eV; (0/−1) at 6.27 eV.", "At a charge of +2, its 2 nearest Th (at first 2.14 Å away) move about 0.35 Å outwards. At a charge of +1, with one unpaired electron and 94% of the atoms' spin on two Th, its 2 nearest Th (at first 2.14 Å away) move about 0.1 Å outwards. At a charge of 0, its 2 nearest Th (at first 2.14 Å away) move by under 0.05 Å on average. At a charge of −1, with one unpaired electron and 86% of the atoms' spin on two Th, its 2 nearest Th (at first 2.14 Å away) move about 0.25 Å inwards.", "Much of the conduction-band bottom lies on Th, whose 5f levels r²SCAN misplaces, so the defect's levels are less sure than usual.", "In the study in r²SCAN, the last electron at a charge of −1 is bound hardly more deeply, if at all, than one that traps itself in the perfect crystal, which gains 0.86 eV with its self-interaction avoided. So it may belong or pass to the host, and that charge may not be stable. HSE06 often makes so wide a gap too narrow, by a few tenths of an eV or, in the widest, by over 2 eV, so levels may lie further from one edge or both than is given, and one just inside the true gap may be missed."]}, "run_times": {"this_property": ["Our DFT code, r²SCAN single point (26 atoms, 24 k-points): 16 s on 4 vCPUs (Intel Xeon).", "Our DFT code, HSE06 single point (26 atoms, 16 k-points): 49 s on 16 vCPUs (AMD EPYC).", "Our DFT code, r²SCAN single point with band energies (26 atoms, 75 k-points, bands at 4 k-points): 6 s on 16 vCPUs (AMD EPYC).", "Our DFT code, r²SCAN DFPT Γ-point phonons, permittivity and Born charges with their ground state (26 atoms, 24 k-points, further k-points of its own for the field's response): 84 s on 16 vCPUs (Intel Xeon).", "pydefect, finite-size charge corrections, 18 runs: 2 to 4 s each on 4 vCPUs, summing to 38 s.", "Its runs, timed or not, include those on the perfect crystal, and the semilocal search for the defect's structures."]}}